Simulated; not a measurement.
{"series": "A molecule breaks one of a surface atom's bonds (the etchant: HF; the proton's relay: none; the surface: Si(100)-(2×1), with one F on each dimer atom; the site: 1; the atom's end groups: F; the atom's bonds to the solid: 3; the atom's replaced neighbours: 1 Ge; the kind of bond: one to the solid)", "what_changes": "the bond", "about": "These values are gathered from the members' own records, and the series may have further members that aren't given here. A pair of members is compared in the methods that have both. The methods disagree on it if two put it in opposite orders, each by more than any stated margin, and it's otherwise too close to tell if one is within that margin. Signs are counted likewise. A percentage is null where the mean size is within the margin. Agreement between methods doesn't show that they're right.", "quantities": [{"quantity": "the barrier from the lowest earlier minimum on the surface to the saddle, in eV", "methods_and_checks": ["Plane-wave PAW DFT on slabs in VASP 6.6.1, with no zero-point terms. A learned potential proposed the structures, r²SCAN+rVV10 converged them, and any other method is a single point on those. Where 17 saddles from the same search were set against experiments, mostly for small molecules on silicon and metals, r²SCAN+rVV10's energy from the gas was off by 0.38 eV on average (70% of their mean size), and too low in 16. Against seven measured activation energies of eliminations from silanes, halodisilanes and germanes in the gas, r²SCAN+rVV10 with zero-point terms was off by 0.18 eV on average (8%), and missed our mark on the changes between like reactions (0.28 eV off, or about 100% of their mean size). On those molecules ωB97M-V (7%) and CCSD(T) (5%) met our marks. The highest step of one atom's removal didn't predict the measured activation energies of eight whole etches of Si and SiO₂, and missed our mark. Three of those, all by halogens or their atoms, had a stage for which no path to a stable product was found, and the other five were off by 0.8 eV on average (about 80%). These checks, and any counts of repeated searches, are from calculations in our DFT code, another code. The quickest 26 of 28 steps that were searched afresh in both codes had the same sort of outcome, though in one a search found only a part of the path. Their r²SCAN+rVV10 barriers and other energies differed by a mean 0.018 eV (under 2%), and by at most 0.05 eV but for two reaction energies (0.13 and 0.28 eV), whose searches probably found different products. The other 2 weren't compared. RPBE has no dispersion term, so can put a state that dispersion binds, as it does a large adsorbed molecule, far too high. The methods' agreement is therefore also counted without it. A value “on a cluster” is a hybrid's on the slab, corrected to the named method on a cluster that is cut from it, and so isn't independent of that hybrid's."], "members": [{"member": "to *Ge (a back bond)", "r²SCAN+rVV10": 1.44, "HSE06-D3(BJ)": 1.57, "rev-vdW-DF2": 1.37, "RPBE": 1.46, "ωB97M-V on a cluster": 1.59}, {"member": "to *Si (a back bond)", "r²SCAN+rVV10": 1.55, "HSE06-D3(BJ)": 1.66, "rev-vdW-DF2": 1.48, "RPBE": 1.53, "ωB97M-V on a cluster": 1.71}], "agreement": {"margin": 0.03, "all methods but RPBE and ωB97M-V on a cluster": {"on_each_member's_sign": {"agree": 2, "disagree": 0}, "on_each_pair's_order": {"agree": 1, "disagree": 0}}, "all methods": {"on_each_member's_sign": {"agree": 2, "disagree": 0}, "on_each_pair's_order": {"agree": 1, "disagree": 0}}, "HSE06-D3(BJ) against r²SCAN+rVV10": {"on_each_member's_sign": {"agree": 2, "disagree": 0}, "on_each_pair's_order": {"agree": 1, "disagree": 0}, "mean_difference": 0.12, "mean_absolute_difference_as_percent_of_the_mean_size": 8.0, "mean_absolute_difference_in_changes_between_members_as_percent_of_their_mean_size": 18.2}, "rev-vdW-DF2 against r²SCAN+rVV10": {"on_each_member's_sign": {"agree": 2, "disagree": 0}, "on_each_pair's_order": {"agree": 1, "disagree": 0}, "mean_difference": -0.07, "mean_absolute_difference_as_percent_of_the_mean_size": 4.7, "mean_absolute_difference_in_changes_between_members_as_percent_of_their_mean_size": 0.0}, "RPBE against r²SCAN+rVV10": {"on_each_member's_sign": {"agree": 2, "disagree": 0}, "on_each_pair's_order": {"agree": 1, "disagree": 0}, "mean_difference": 0.0, "mean_absolute_difference_as_percent_of_the_mean_size": 1.3, "mean_absolute_difference_in_changes_between_members_as_percent_of_their_mean_size": 36.4}, "ωB97M-V on a cluster against r²SCAN+rVV10": {"on_each_member's_sign": {"agree": 2, "disagree": 0}, "on_each_pair's_order": {"agree": 1, "disagree": 0}, "mean_difference": 0.155, "mean_absolute_difference_as_percent_of_the_mean_size": 10.4, "mean_absolute_difference_in_changes_between_members_as_percent_of_their_mean_size": 9.1}}}, {"quantity": "the largest rise on the whole way from the reactants to the products, any desorption included, in eV", "methods_and_checks": ["Plane-wave PAW DFT on slabs in VASP 6.6.1, with no zero-point terms. A learned potential proposed the structures, r²SCAN+rVV10 converged them, and any other method is a single point on those. Where 17 saddles from the same search were set against experiments, mostly for small molecules on silicon and metals, r²SCAN+rVV10's energy from the gas was off by 0.38 eV on average (70% of their mean size), and too low in 16. Against seven measured activation energies of eliminations from silanes, halodisilanes and germanes in the gas, r²SCAN+rVV10 with zero-point terms was off by 0.18 eV on average (8%), and missed our mark on the changes between like reactions (0.28 eV off, or about 100% of their mean size). On those molecules ωB97M-V (7%) and CCSD(T) (5%) met our marks. The highest step of one atom's removal didn't predict the measured activation energies of eight whole etches of Si and SiO₂, and missed our mark. Three of those, all by halogens or their atoms, had a stage for which no path to a stable product was found, and the other five were off by 0.8 eV on average (about 80%). These checks, and any counts of repeated searches, are from calculations in our DFT code, another code. The quickest 26 of 28 steps that were searched afresh in both codes had the same sort of outcome, though in one a search found only a part of the path. Their r²SCAN+rVV10 barriers and other energies differed by a mean 0.018 eV (under 2%), and by at most 0.05 eV but for two reaction energies (0.13 and 0.28 eV), whose searches probably found different products. The other 2 weren't compared. RPBE has no dispersion term, so can put a state that dispersion binds, as it does a large adsorbed molecule, far too high. The methods' agreement is therefore also counted without it. A value “on a cluster” is a hybrid's on the slab, corrected to the named method on a cluster that is cut from it, and so isn't independent of that hybrid's."], "members": [{"member": "to *Ge (a back bond)", "r²SCAN+rVV10": 1.44, "HSE06-D3(BJ)": 1.57, "rev-vdW-DF2": 1.37, "RPBE": 1.46, "ωB97M-V on a cluster": 1.59}, {"member": "to *Si (a back bond)", "r²SCAN+rVV10": 1.55, "HSE06-D3(BJ)": 1.66, "rev-vdW-DF2": 1.48, "RPBE": 1.53, "ωB97M-V on a cluster": 1.71}], "agreement": {"margin": 0.03, "all methods but RPBE and ωB97M-V on a cluster": {"on_each_member's_sign": {"agree": 2, "disagree": 0}, "on_each_pair's_order": {"agree": 1, "disagree": 0}}, "all methods": {"on_each_member's_sign": {"agree": 2, "disagree": 0}, "on_each_pair's_order": {"agree": 1, "disagree": 0}}, "HSE06-D3(BJ) against r²SCAN+rVV10": {"on_each_member's_sign": {"agree": 2, "disagree": 0}, "on_each_pair's_order": {"agree": 1, "disagree": 0}, "mean_difference": 0.12, "mean_absolute_difference_as_percent_of_the_mean_size": 8.0, "mean_absolute_difference_in_changes_between_members_as_percent_of_their_mean_size": 18.2}, "rev-vdW-DF2 against r²SCAN+rVV10": {"on_each_member's_sign": {"agree": 2, "disagree": 0}, "on_each_pair's_order": {"agree": 1, "disagree": 0}, "mean_difference": -0.07, "mean_absolute_difference_as_percent_of_the_mean_size": 4.7, "mean_absolute_difference_in_changes_between_members_as_percent_of_their_mean_size": 0.0}, "RPBE against r²SCAN+rVV10": {"on_each_member's_sign": {"agree": 2, "disagree": 0}, "on_each_pair's_order": {"agree": 1, "disagree": 0}, "mean_difference": 0.0, "mean_absolute_difference_as_percent_of_the_mean_size": 1.3, "mean_absolute_difference_in_changes_between_members_as_percent_of_their_mean_size": 36.4}, "ωB97M-V on a cluster against r²SCAN+rVV10": {"on_each_member's_sign": {"agree": 2, "disagree": 0}, "on_each_pair's_order": {"agree": 1, "disagree": 0}, "mean_difference": 0.155, "mean_absolute_difference_as_percent_of_the_mean_size": 10.4, "mean_absolute_difference_in_changes_between_members_as_percent_of_their_mean_size": 9.1}}}, {"quantity": "the saddle's energy from the gas, in eV", "methods_and_checks": ["Plane-wave PAW DFT on slabs in VASP 6.6.1, with no zero-point terms. A learned potential proposed the structures, r²SCAN+rVV10 converged them, and any other method is a single point on those. Where 17 saddles from the same search were set against experiments, mostly for small molecules on silicon and metals, r²SCAN+rVV10's energy from the gas was off by 0.38 eV on average (70% of their mean size), and too low in 16. Against seven measured activation energies of eliminations from silanes, halodisilanes and germanes in the gas, r²SCAN+rVV10 with zero-point terms was off by 0.18 eV on average (8%), and missed our mark on the changes between like reactions (0.28 eV off, or about 100% of their mean size). On those molecules ωB97M-V (7%) and CCSD(T) (5%) met our marks. The highest step of one atom's removal didn't predict the measured activation energies of eight whole etches of Si and SiO₂, and missed our mark. Three of those, all by halogens or their atoms, had a stage for which no path to a stable product was found, and the other five were off by 0.8 eV on average (about 80%). These checks, and any counts of repeated searches, are from calculations in our DFT code, another code. The quickest 26 of 28 steps that were searched afresh in both codes had the same sort of outcome, though in one a search found only a part of the path. Their r²SCAN+rVV10 barriers and other energies differed by a mean 0.018 eV (under 2%), and by at most 0.05 eV but for two reaction energies (0.13 and 0.28 eV), whose searches probably found different products. The other 2 weren't compared. RPBE has no dispersion term, so can put a state that dispersion binds, as it does a large adsorbed molecule, far too high. The methods' agreement is therefore also counted without it. A value “on a cluster” is a hybrid's on the slab, corrected to the named method on a cluster that is cut from it, and so isn't independent of that hybrid's."], "members": [{"member": "to *Ge (a back bond)", "r²SCAN+rVV10": 1.03, "HSE06-D3(BJ)": 1.26, "rev-vdW-DF2": 1.04, "RPBE": 1.46, "ωB97M-V on a cluster": 1.26}, {"member": "to *Si (a back bond)", "r²SCAN+rVV10": 1.12, "HSE06-D3(BJ)": 1.34, "rev-vdW-DF2": 1.12, "RPBE": 1.53, "ωB97M-V on a cluster": 1.35}], "agreement": {"margin": 0.03, "all methods but RPBE and ωB97M-V on a cluster": {"on_each_member's_sign": {"agree": 2, "disagree": 0}, "on_each_pair's_order": {"agree": 1, "disagree": 0}}, "all methods": {"on_each_member's_sign": {"agree": 2, "disagree": 0}, "on_each_pair's_order": {"agree": 1, "disagree": 0}}, "HSE06-D3(BJ) against r²SCAN+rVV10": {"on_each_member's_sign": {"agree": 2, "disagree": 0}, "on_each_pair's_order": {"agree": 1, "disagree": 0}, "mean_difference": 0.225, "mean_absolute_difference_as_percent_of_the_mean_size": 20.9, "mean_absolute_difference_in_changes_between_members_as_percent_of_their_mean_size": 11.1}, "rev-vdW-DF2 against r²SCAN+rVV10": {"on_each_member's_sign": {"agree": 2, "disagree": 0}, "on_each_pair's_order": {"agree": 1, "disagree": 0}, "mean_difference": 0.005, "mean_absolute_difference_as_percent_of_the_mean_size": 0.5, "mean_absolute_difference_in_changes_between_members_as_percent_of_their_mean_size": 11.1}, "RPBE against r²SCAN+rVV10": {"on_each_member's_sign": {"agree": 2, "disagree": 0}, "on_each_pair's_order": {"agree": 1, "disagree": 0}, "mean_difference": 0.42, "mean_absolute_difference_as_percent_of_the_mean_size": 39.1, "mean_absolute_difference_in_changes_between_members_as_percent_of_their_mean_size": 22.2}, "ωB97M-V on a cluster against r²SCAN+rVV10": {"on_each_member's_sign": {"agree": 2, "disagree": 0}, "on_each_pair's_order": {"agree": 1, "disagree": 0}, "mean_difference": 0.23, "mean_absolute_difference_as_percent_of_the_mean_size": 21.4, "mean_absolute_difference_in_changes_between_members_as_percent_of_their_mean_size": 0.0}}}, {"quantity": "the adsorption energy, in eV", "methods_and_checks": ["Plane-wave PAW DFT on slabs in VASP 6.6.1, with no zero-point terms. A learned potential proposed the structures, r²SCAN+rVV10 converged them, and any other method is a single point on those. Where 17 saddles from the same search were set against experiments, mostly for small molecules on silicon and metals, r²SCAN+rVV10's energy from the gas was off by 0.38 eV on average (70% of their mean size), and too low in 16. Against seven measured activation energies of eliminations from silanes, halodisilanes and germanes in the gas, r²SCAN+rVV10 with zero-point terms was off by 0.18 eV on average (8%), and missed our mark on the changes between like reactions (0.28 eV off, or about 100% of their mean size). On those molecules ωB97M-V (7%) and CCSD(T) (5%) met our marks. The highest step of one atom's removal didn't predict the measured activation energies of eight whole etches of Si and SiO₂, and missed our mark. Three of those, all by halogens or their atoms, had a stage for which no path to a stable product was found, and the other five were off by 0.8 eV on average (about 80%). These checks, and any counts of repeated searches, are from calculations in our DFT code, another code. The quickest 26 of 28 steps that were searched afresh in both codes had the same sort of outcome, though in one a search found only a part of the path. Their r²SCAN+rVV10 barriers and other energies differed by a mean 0.018 eV (under 2%), and by at most 0.05 eV but for two reaction energies (0.13 and 0.28 eV), whose searches probably found different products. The other 2 weren't compared. RPBE has no dispersion term, so can put a state that dispersion binds, as it does a large adsorbed molecule, far too high. The methods' agreement is therefore also counted without it. A value “on a cluster” is a hybrid's on the slab, corrected to the named method on a cluster that is cut from it, and so isn't independent of that hybrid's."], "members": [{"member": "to *Ge (a back bond)", "r²SCAN+rVV10": -0.41, "HSE06-D3(BJ)": -0.3, "rev-vdW-DF2": -0.34, "RPBE": 0.0, "ωB97M-V on a cluster": -0.33}, {"member": "to *Si (a back bond)", "r²SCAN+rVV10": -0.43, "HSE06-D3(BJ)": -0.32, "rev-vdW-DF2": -0.36, "RPBE": -0.01, "ωB97M-V on a cluster": -0.36}], "agreement": {"margin": 0.03, "all methods but RPBE and ωB97M-V on a cluster": {"on_each_member's_sign": {"agree": 2, "disagree": 0}, "on_each_pair's_order": {"agree": 0, "disagree": 0, "too_close_to_tell": 1}}, "all methods": {"on_each_member's_sign": {"agree": 0, "disagree": 0, "too_close_to_tell": 2}, "on_each_pair's_order": {"agree": 0, "disagree": 0, "too_close_to_tell": 1}}, "HSE06-D3(BJ) against r²SCAN+rVV10": {"on_each_member's_sign": {"agree": 2, "disagree": 0}, "on_each_pair's_order": {"agree": 0, "disagree": 0, "too_close_to_tell": 1}, "mean_difference": 0.11, "mean_absolute_difference_as_percent_of_the_mean_size": 26.2, "mean_absolute_difference_in_changes_between_members_as_percent_of_their_mean_size": null}, "rev-vdW-DF2 against r²SCAN+rVV10": {"on_each_member's_sign": {"agree": 2, "disagree": 0}, "on_each_pair's_order": {"agree": 0, "disagree": 0, "too_close_to_tell": 1}, "mean_difference": 0.07, "mean_absolute_difference_as_percent_of_the_mean_size": 16.7, "mean_absolute_difference_in_changes_between_members_as_percent_of_their_mean_size": null}, "RPBE against r²SCAN+rVV10": {"on_each_member's_sign": {"agree": 0, "disagree": 0, "too_close_to_tell": 2}, "on_each_pair's_order": {"agree": 0, "disagree": 0, "too_close_to_tell": 1}, "mean_difference": 0.415, "mean_absolute_difference_as_percent_of_the_mean_size": 98.8, "mean_absolute_difference_in_changes_between_members_as_percent_of_their_mean_size": null}, "ωB97M-V on a cluster against r²SCAN+rVV10": {"on_each_member's_sign": {"agree": 2, "disagree": 0}, "on_each_pair's_order": {"agree": 0, "disagree": 0, "too_close_to_tell": 1}, "mean_difference": 0.075, "mean_absolute_difference_as_percent_of_the_mean_size": 17.9, "mean_absolute_difference_in_changes_between_members_as_percent_of_their_mean_size": null}}}, {"quantity": "the reaction energy, in eV", "methods_and_checks": ["Plane-wave PAW DFT on slabs in VASP 6.6.1, with no zero-point terms. A learned potential proposed the structures, r²SCAN+rVV10 converged them, and any other method is a single point on those. Where 17 saddles from the same search were set against experiments, mostly for small molecules on silicon and metals, r²SCAN+rVV10's energy from the gas was off by 0.38 eV on average (70% of their mean size), and too low in 16. Against seven measured activation energies of eliminations from silanes, halodisilanes and germanes in the gas, r²SCAN+rVV10 with zero-point terms was off by 0.18 eV on average (8%), and missed our mark on the changes between like reactions (0.28 eV off, or about 100% of their mean size). On those molecules ωB97M-V (7%) and CCSD(T) (5%) met our marks. The highest step of one atom's removal didn't predict the measured activation energies of eight whole etches of Si and SiO₂, and missed our mark. Three of those, all by halogens or their atoms, had a stage for which no path to a stable product was found, and the other five were off by 0.8 eV on average (about 80%). These checks, and any counts of repeated searches, are from calculations in our DFT code, another code. The quickest 26 of 28 steps that were searched afresh in both codes had the same sort of outcome, though in one a search found only a part of the path. Their r²SCAN+rVV10 barriers and other energies differed by a mean 0.018 eV (under 2%), and by at most 0.05 eV but for two reaction energies (0.13 and 0.28 eV), whose searches probably found different products. The other 2 weren't compared. RPBE has no dispersion term, so can put a state that dispersion binds, as it does a large adsorbed molecule, far too high. The methods' agreement is therefore also counted without it. A value “on a cluster” is a hybrid's on the slab, corrected to the named method on a cluster that is cut from it, and so isn't independent of that hybrid's."], "members": [{"member": "to *Ge (a back bond)", "r²SCAN+rVV10": -0.66, "HSE06-D3(BJ)": -0.41, "rev-vdW-DF2": -0.51, "RPBE": -0.1, "ωB97M-V on a cluster": -0.57}, {"member": "to *Si (a back bond)", "r²SCAN+rVV10": -0.85, "HSE06-D3(BJ)": -0.59, "rev-vdW-DF2": -0.7, "RPBE": -0.31, "ωB97M-V on a cluster": -0.8}], "agreement": {"margin": 0.03, "all methods but RPBE and ωB97M-V on a cluster": {"on_each_member's_sign": {"agree": 2, "disagree": 0}, "on_each_pair's_order": {"agree": 1, "disagree": 0}}, "all methods": {"on_each_member's_sign": {"agree": 2, "disagree": 0}, "on_each_pair's_order": {"agree": 1, "disagree": 0}}, "HSE06-D3(BJ) against r²SCAN+rVV10": {"on_each_member's_sign": {"agree": 2, "disagree": 0}, "on_each_pair's_order": {"agree": 1, "disagree": 0}, "mean_difference": 0.255, "mean_absolute_difference_as_percent_of_the_mean_size": 33.8, "mean_absolute_difference_in_changes_between_members_as_percent_of_their_mean_size": 5.3}, "rev-vdW-DF2 against r²SCAN+rVV10": {"on_each_member's_sign": {"agree": 2, "disagree": 0}, "on_each_pair's_order": {"agree": 1, "disagree": 0}, "mean_difference": 0.15, "mean_absolute_difference_as_percent_of_the_mean_size": 19.9, "mean_absolute_difference_in_changes_between_members_as_percent_of_their_mean_size": 0.0}, "RPBE against r²SCAN+rVV10": {"on_each_member's_sign": {"agree": 2, "disagree": 0}, "on_each_pair's_order": {"agree": 1, "disagree": 0}, "mean_difference": 0.55, "mean_absolute_difference_as_percent_of_the_mean_size": 72.8, "mean_absolute_difference_in_changes_between_members_as_percent_of_their_mean_size": 10.5}, "ωB97M-V on a cluster against r²SCAN+rVV10": {"on_each_member's_sign": {"agree": 2, "disagree": 0}, "on_each_pair's_order": {"agree": 1, "disagree": 0}, "mean_difference": 0.07, "mean_absolute_difference_as_percent_of_the_mean_size": 9.3, "mean_absolute_difference_in_changes_between_members_as_percent_of_their_mean_size": 21.1}}}]}